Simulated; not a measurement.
{"formula": "K2CaCeO4", "space_group": "P2/m", "property": "refractive index and optical absorption", "method": {"name": "r²SCAN by independent particles, moved to HSE06's gap, without excitons, local fields, phonons or spin–orbit coupling", "program": "dft", "known_error": "In our tests on 54 crystals with direct gaps over 1.2 eV, it missed the refractive index measured below the gap by 3% on average, while Abbe numbers were about a quarter too high, and absorption near the edge was often only half the measured."}, "notes": ["r²SCAN misplaces the f levels of Ce, so the transitions from or to them are unreliable.", "The onsets share the error of HSE06's gap. In our three tests on gaps that end in an empty f level, HSE06 without spin–orbit coupling lay 0 to 1.1 eV above the measured optical gap.", "The remaining notes are on the crystal's structure and ground state.", "The gap in r²SCAN is typically 20 to 30% too narrow, by our tests."], "caution": "Some of these results are doubtful; see the notes after them.", "structure": {"cell": {"a": 6.021, "b": 3.567, "c": 6.478, "beta": 107.92}, "sites": [["K", "1a", 0, 0, 0], ["K", "1e", 0.5, 0.5, 0], ["Ca", "1f", 0, 0.5, 0.5], ["Ce", "1g", 0.5, 0, 0.5], ["O", "2m", 0.2505, 0, 0.6863], ["O", "2n", 0.2811, 0.5, 0.309]], "relaxed_in": "r²SCAN", "starting_structure": "a calculated one from the Alexandria database"}, "values": {"refractive_index_at_long_wavelengths": 1.84, "electronic_permittivity": 3.37, "refractive_index_at_589_nm": 1.87, "refractive_index_at_589_nm_by_polarisation": {"at 39° from c": 1.79, "along b": 1.89, "at 21° from a": 1.95}, "birefringence_at_long_wavelengths": 0.146, "birefringence_at_589_nm": 0.163, "abbe_number": 29, "onset_of_direct_absorption_at_1_per_μm_eV": 4.28, "onset_above_band_gap_eV": 0.15, "onset_of_direct_absorption_at_10_per_μm_eV": 4.76, "direct_absorption_at_589_nm_per_μm": 0, "efficiency_of_an_ideal_solar_cell_0.5_μm_thick_by_direct_absorption_percent": 0.0}, "ground_state": {"method": "r²SCAN", "program": "dft", "energy_above_hull_meV_per_atom": 2, "magnetic_order": "none"}, "notes_on_the_results": {"notes": ["Every transition is moved up by 1.58 eV, which makes the least direct gap 4.13 eV, as in HSE06. That is also its band gap, to within 0.02 eV.", "The transition across r²SCAN's least direct gap, at Γ, is forbidden or nearly so: its Kane energy 2|p|²/m is under 0.01 eV. The first transition at that point whose mean Kane energy is 1 eV or more lies 2.90 eV higher.", "Some polarisation reaches 1 per μm at 4.19 eV, and at 4.68 eV all of them do, a spread of 0.50 eV. The first polarisation lies nearly perpendicular to the bc plane and the last at 37° from c, 61° apart. In between, the strongest absorption falls back to 1.9 per μm, at 4.40 eV.", "Up to 11 eV, the mean ε₂, smoothed by 0.1 eV, has a peak of 3.0 at 6.4 eV.", "Spin–orbit coupling, which is left out, narrows the band gap by 0.08 eV, and may move the onsets by as much."]}, "run_times": {"this_property": ["HSE06 single point with band energies (8 atoms, 72 k-points, bands at 4 k-points): 81 s on 16 vCPUs (Intel Xeon).", "r²SCAN single point with independent-particle optics (8 atoms, 120 k-points, 60-point k-mesh for the optics, 77 bands, k·p interpolation between the k-points): 60 s on 4 vCPUs (Intel Xeon).", "r²SCAN single point with independent-particle optics (8 atoms, 120 k-points, 1 k-point for the optics, 32 empty bands): 27 s on 4 vCPUs (Intel Xeon).", "Together these used 27 vCPU-minutes."]}}